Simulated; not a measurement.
{"property": "hyperfine couplings of a paramagnetic defect, as ESR and ENDOR would see them", "host": "zinc-blende GaP", "formula": "GaP", "defect": "a vacancy of Ga", "symbol": "v_Ga", "charge": -1, "spin_S": "1", "method": "Every coupling is calculated by DFT, and not measured, in the plane-wave PAW program VASP 6.6.1 (a patched build), with the tensors as in Szász, Hornos, Marsman and Gali (Phys. Rev. B 88, 075202). Each is under its method's name: the screened hybrid HSE06; DD-PBE0, an unscreened hybrid with a share of 1/ε∞ = 0.107 of exact exchange (with ε∞ from r²SCAN in our DFT code); the meta-GGA r²SCAN; or the GGA PBEsol. With less exact exchange a trapped carrier tends to spread further. The cell has 216 sites, on r²SCAN's lattice from our DFT code, with one mean-value k-point, a cutoff of 280 eV and the PAW files Ga_GW and P_GW. The starting structure and the spin came from an earlier search over sites, shapes and spins, in r²SCAN and HSE06 in our DFT code. That state was first relaxed more tightly in HSE06 in that program. HSE06 relaxed it at that spin, aiming at forces under 0.05 eV/Å. Each method was then made self-consistent at that one structure and spin, from HSE06's orbitals. To show the one k-point's error, which is probably smaller in the hybrids, PBEsol was also run on a 2×2×2 Monkhorst–Pack mesh. It leaves out the frozen core's polarisation at Ga and P. No quadrupole coupling is given for Ga, as the field gradient there depends too much on the PAW file or on spin–orbit coupling. The calculation is scalar-relativistic, with no spin–orbit coupling, and so has no g shift and no orbital term. It has no vibrations either. Nuclear spins, moments and abundances are from EasySpin's table, after Stone (IAEA INDC(NDS)-0658 and 0650).", "lab_check": "For nuclei other than transition-metal guests' own, the method passed its check against 73 measured couplings of 45 centres: HSE06's median error in a coupling's size was 7%, with 65 within 30%. DD-PBE0's was 7%, r²SCAN's 10% and PBEsol's 19%. HSE06's median error in 16 measured quadrupole couplings' sizes was 8%, and 58 of 71 centres had the point group of their source's model. Signs weren't checked, and many of the measured values were read from abstracts or from others' tables. Another 8 measured centres have no finished calculation.", "known_error": "In tests in HSE06 on a few centres, the largest coupling of the atom with the most spin changed by up to 7% in a cell twice as large (5 centres, in SiC, AlN, Si₃N₄ and HfO₂), by up to 3% with a higher cutoff and finer grids (9 centres), and by under 1% when relaxed further (10). In the first two of those tests, weaker couplings changed by up to 11% and 6%. All of those were at the Γ point. For five more centres in smaller cells of InGaZnO₄, In₂O₃ and ZnO, three of them at a mean-value point, the higher cutoff and finer grids changed none by over 4%. In narrower gaps the spin reaches further, and the errors are larger: for Se⁺ in Si, in PBEsol, 512 sites on a mesh changed the nearest Si's coupling by about 20%, and a weaker one by over a factor of two. Each PAW file was tested on a few small radicals or free ions, against all-electron X2C in PySCF in the same functional, with the coupling's operator by our own code. Each isotope below has VASP's error in a for the worst test with s-like spin, and for the worst with pure p or d spin, whose a comes from polarisation alone, where there was such a test. Those errors are percentages of the all-electron HSE06 value, and a positive one lies on the side away from zero. With p or d spin, much of r²SCAN's and PBEsol's difference from HSE06 in a is this error in the core's treatment, so b and the atoms' spins compare the functionals more fairly. The field gradients weren't tested in that way. Quadrupole couplings of B, Zn, Ga, Ge and In may be somewhat off. Searching 61 defects again, with three times the random moves, found a lower state at 7 of their 183 stable charges (4%).", "definitions": "Couplings are for H = S·A·I, with the state's whole spin S, and include the sign of the isotope's magnetic moment. The isotropic part a is the contact term. The axial part b is half of the dipolar principal value of largest size, so an axial tensor has a + 2b along its axis and a − b across it. At g = 2, 28.0 MHz splits a line by 1 mT. Vzz is the electric field gradient's principal value of largest size, and η is |Vxx − Vyy|/|Vzz|. In the methods other than HSE06, b and Vzz are from the principal values whose axes lie nearest to HSE06's. An atom's spin is the net spin, in electrons, of all the space that is nearer to it than to any other atom, so a vacancy's is shared among its neighbours. The parts by angular momentum are those within its PAW sphere, which misses much of a diffuse orbital and can take in some of a neighbour's. Places are in Å from the defect's middle. They and the axes are in the Cartesian frame of the primitive cell below. A small v is a vacancy.", "notes": ["In HSE06, DD-PBE0, r²SCAN, PBEsol and PBEsol on the mesh the spin has clearly less symmetry than the point group given, so the values there are means over unlike nuclei or directions.", "The energy changes little in HSE06 as the spin is shared otherwise among its atoms, so a real centre may share it otherwise, or show an average."], "structure_in_HSE06": {"in_words": "A 4-fold site of Ga is empty.", "atoms_as_element_x_y_z_spin": ["P -1.25 1.25 -1.19 0.12", "P 1.26 -1.26 -1.18 0.12", "P -1.35 -1.37 1.36 0.60", "P 1.37 1.35 1.36 0.60"]}, "spin_on_all_atoms_by_element": {"HSE06": {"Ga": 0.16, "P": 1.84}, "DD-PBE0": {"Ga": 0.19, "P": 1.81}, "r²SCAN": {"Ga": 0.15, "P": 1.85}, "PBEsol": {"Ga": 0.23, "P": 1.77}, "PBEsol on the mesh": {"Ga": 0.24, "P": 1.76}}, "isotopes": {"³¹P": {"I": "1/2", "γ/2π_MHz/T": 17.251, "natural_abundance_percent": 100.0, "tests_on_radicals": {"with s-like spin": {"all_electron_a_in_HSE06_MHz": 1159, "VASP's_error_percent": {"HSE06": 2, "r²SCAN": -4, "PBEsol": 3}}, "with pure p spin": {"all_electron_a_in_HSE06_MHz": 131, "VASP's_error_percent": {"HSE06": 14, "r²SCAN": -21, "PBEsol": 31}}, "VASP's_error_in_b_in_HSE06_percent": -1}}, "⁶⁹Ga": {"I": "3/2", "γ/2π_MHz/T": 10.248, "Q_barn": 0.171, "natural_abundance_percent": 60.108, "tests_on_radicals": {"with s-like spin": {"all_electron_a_in_HSE06_MHz": 1783, "VASP's_error_percent": {"HSE06": 1, "r²SCAN": -4, "PBEsol": 1}}, "with pure p spin": {"all_electron_a_in_HSE06_MHz": -310, "VASP's_error_percent": {"HSE06": 6, "r²SCAN": 39, "PBEsol": 2}}, "VASP's_error_in_b_in_HSE06_percent": 3}}}, "about_the_shells": "No symmetry was imposed on the runs. The approximate point group has those of the crystal's operations that keep the nearby atoms within 0.07 Å (0.2 Å in a flexible network, if its bonds match), and the main spins and their couplings within 15%, in HSE06 or on a mesh if one was run. Spins and tensors are averaged over it, since the supercell and its k-point often have less symmetry than the defect. Where they split like nuclei by more than that, the group found is too low. A shell is the nuclei of one element that lie about as far from the defect's middle and whose principal values match within about 5% of the largest, by symmetry or by chance. Its values are their mean, and its place, neighbours and axis are those of one of them. Only the defect's own atoms, those with the most spin and the most strongly coupled are given, and none that lies nearly as close to the defect's image in the next cell. The values are for one frozen structure, whose spin can be gathered on fewer atoms than ESR finds. A real centre that hops or tunnels between like distortions shows their average, and one on another of the host's sites may differ. This centre's point group is instead that of a tighter relaxation in our DFT code. Its atoms' places here fit that group too, but its main spins or their tensors depart from it by over 15%, so their means are rougher than usual.", "approximate_point_group": "C2v", "shells": [{"nucleus": "³¹P", "count": 2, "role": "the one with the most spin in HSE06", "place_Å": "1.37 1.35 1.36", "neighbours": "3 Ga at 2.35 to 2.36 Å", "spin_on_each_atom": {"HSE06": 0.599, "DD-PBE0": 0.533, "r²SCAN": 0.549, "PBEsol": 0.441, "PBEsol on the mesh": 0.445}, "spin_in_its_sphere_in_HSE06": {"s": 0.027, "p": 0.317, "d": -0.001}, "isotropic_a_MHz": {"HSE06": 230, "DD-PBE0": 193, "r²SCAN": 253, "PBEsol": 176, "PBEsol on the mesh": 179}, "axial_b_MHz": {"HSE06": 100, "DD-PBE0": 89.2, "r²SCAN": 90.6, "PBEsol": 72.3, "PBEsol on the mesh": 72.9}, "principal_values_in_HSE06_MHz": [430, 131, 128], "axis_of_b_in_HSE06": "0.57 0.57 0.59"}, {"nucleus": "³¹P", "count": 2, "place_Å": "-1.25 1.25 -1.19", "from_the_nearest_atom_with_the_most_spin_Å": 3.65, "neighbours": "3 Ga at 2.32 to 2.33 Å", "spin_on_each_atom": {"HSE06": 0.115, "DD-PBE0": 0.125, "r²SCAN": 0.125, "PBEsol": 0.126, "PBEsol on the mesh": 0.133}, "spin_in_its_sphere_in_HSE06": {"s": 0.011, "p": 0.06, "d": 0.001}, "isotropic_a_MHz": {"HSE06": 108, "DD-PBE0": 98.9, "r²SCAN": 116, "PBEsol": 92.0, "PBEsol on the mesh": 101}, "axial_b_MHz": {"HSE06": 17.7, "DD-PBE0": 18.5, "r²SCAN": 18.3, "PBEsol": 17.3, "PBEsol on the mesh": 18.3}, "principal_values_in_HSE06_MHz": [143, 90.6, 89.2], "axis_of_b_in_HSE06": "0.50 -0.50 0.71"}, {"nucleus": "³¹P", "count": 6, "place_Å": "1.35 4.07 4.07", "from_the_nearest_atom_with_the_most_spin_Å": 3.84, "neighbours": "4 Ga at 2.36 to 2.38 Å", "spin_on_each_atom": {"HSE06": 0.041, "DD-PBE0": 0.043, "r²SCAN": 0.044, "PBEsol": 0.043, "PBEsol on the mesh": 0.042}, "spin_in_its_sphere_in_HSE06": {"s": 0.002, "p": 0.025}, "isotropic_a_MHz": {"HSE06": 18.9, "DD-PBE0": 16.5, "r²SCAN": 22.4, "PBEsol": 16.6, "PBEsol on the mesh": 17.8}, "axial_b_MHz": {"HSE06": 8.41, "DD-PBE0": 8.65, "r²SCAN": 8.61, "PBEsol": 8.46, "PBEsol on the mesh": 8.11}, "principal_values_in_HSE06_MHz": [35.7, 10.7, 10.3], "axis_of_b_in_HSE06": "0.39 0.65 0.65"}, {"nucleus": "⁶⁹Ga", "count": 2, "place_Å": "2.71 2.71 -0.03", "from_the_nearest_atom_with_the_most_spin_Å": 2.35, "neighbours": "4 P at 2.35 to 2.38 Å", "spin_on_each_atom": {"HSE06": 0.011, "DD-PBE0": 0.012, "r²SCAN": 0.009, "PBEsol": 0.015, "PBEsol on the mesh": 0.015}, "spin_in_its_sphere_in_HSE06": {"s": -0.003, "d": 0.01}, "isotropic_a_MHz": {"HSE06": -22.4, "DD-PBE0": -18.1, "r²SCAN": -18.8, "PBEsol": -11.5, "PBEsol on the mesh": -9.39}, "axial_b_MHz": {"HSE06": 1.68, "DD-PBE0": 1.83, "r²SCAN": 1.55, "PBEsol": 1.91, "PBEsol on the mesh": 1.74}, "principal_values_in_HSE06_MHz": [-24.9, -23.3, -19.0], "axis_of_b_in_HSE06": "0.60 0.60 -0.53"}, {"nucleus": "⁶⁹Ga", "count": 4, "place_Å": "0.02 -2.72 2.70", "from_the_nearest_atom_with_the_most_spin_Å": 2.35, "neighbours": "4 P at 2.35 to 2.38 Å", "spin_on_each_atom": {"HSE06": 0.012, "DD-PBE0": 0.013, "r²SCAN": 0.009, "PBEsol": 0.014, "PBEsol on the mesh": 0.014}, "spin_in_its_sphere_in_HSE06": {"s": -0.003, "p": 0.001, "d": 0.01}, "isotropic_a_MHz": {"HSE06": -20.7, "DD-PBE0": -16.6, "r²SCAN": -17.8, "PBEsol": -10.4, "PBEsol on the mesh": -10.4}, "axial_b_MHz": {"HSE06": 1.9, "DD-PBE0": 1.8, "r²SCAN": 1.54, "PBEsol": 1.61, "PBEsol on the mesh": 1.67}, "principal_values_in_HSE06_MHz": [-23.3, -21.8, -16.8], "axis_of_b_in_HSE06": "0.57 -0.57 0.59"}, {"nucleus": "⁶⁹Ga", "count": 4, "place_Å": "0.05 -2.65 -2.64", "from_the_nearest_atom_with_the_most_spin_Å": 4.42, "neighbours": "4 P at 2.35 to 2.39 Å", "spin_on_each_atom": {"HSE06": 0.013, "DD-PBE0": 0.014, "r²SCAN": 0.013, "PBEsol": 0.015, "PBEsol on the mesh": 0.015}, "spin_in_its_sphere_in_HSE06": {"s": 0.002, "p": 0.009, "d": 0.003}, "isotropic_a_MHz": {"HSE06": 10.1, "DD-PBE0": 9.54, "r²SCAN": 9.72, "PBEsol": 9.83, "PBEsol on the mesh": 11.5}, "axial_b_MHz": {"HSE06": 2.18, "DD-PBE0": 2.31, "r²SCAN": 2.3, "PBEsol": 2.3, "PBEsol on the mesh": 2.27}, "principal_values_in_HSE06_MHz": [14.4, 8.05, 7.74], "axis_of_b_in_HSE06": "0.62 0.54 0.57"}, {"nucleus": "⁶⁹Ga", "count": 2, "place_Å": "2.70 -2.70 -0.06", "from_the_nearest_atom_with_the_most_spin_Å": 4.49, "neighbours": "4 P at 2.32 to 2.38 Å", "spin_on_each_atom": {"HSE06": -0.001, "DD-PBE0": 0.0, "r²SCAN": -0.001, "PBEsol": 0.002, "PBEsol on the mesh": 0.003}, "spin_in_its_sphere_in_HSE06": {"s": -0.002, "p": -0.002, "d": 0.002}, "isotropic_a_MHz": {"HSE06": -13.3, "DD-PBE0": -11.4, "r²SCAN": -13.0, "PBEsol": -8.42, "PBEsol on the mesh": -7.53}, "axial_b_MHz": {"HSE06": -0.3, "DD-PBE0": -0.24, "r²SCAN": -0.34, "PBEsol": -0.2, "PBEsol on the mesh": -0.26}, "principal_values_in_HSE06_MHz": [-13.9, -13.2, -12.8], "axis_of_b_in_HSE06": "0.18 -0.18 0.97"}, {"nucleus": "⁶⁹Ga", "count": 4, "place_Å": "-5.44 0.00 5.44", "from_the_nearest_atom_with_the_most_spin_Å": 5.95, "neighbours": "4 P at 2.36 to 2.37 Å", "spin_on_each_atom": {"HSE06": 0.006, "DD-PBE0": 0.006, "r²SCAN": 0.006, "PBEsol": 0.006, "PBEsol on the mesh": 0.007}, "spin_in_its_sphere_in_HSE06": {"p": 0.005, "d": 0.002}, "isotropic_a_MHz": {"HSE06": 3.07, "DD-PBE0": 2.71, "r²SCAN": 2.84, "PBEsol": 3.26, "PBEsol on the mesh": 4.04}, "axial_b_MHz": {"HSE06": 1.18, "DD-PBE0": 1.14, "r²SCAN": 1.15, "PBEsol": 1.06, "PBEsol on the mesh": 1.09}, "principal_values_in_HSE06_MHz": [5.42, 1.99, 1.79], "axis_of_b_in_HSE06": "-0.58 0.59 0.56"}], "zero_field_splitting": {"about": "It's for H = D(Sz² − S(S+1)/3) + E(Sx² − Sy²), and has only the electrons' magnetic dipole interaction, in one spin-polarised determinant. That leaves out spin–orbit coupling, which matters beside heavier atoms, or where two spins share one atom or a diatomic. It isn't corrected for spin contamination, which can change it by tens of per cent. Unless symmetry makes it zero, a small E beside a large D is rough, and is given only as a bound. It missed its check against 8 measured centres in diamond, SiC and h-BN: HSE06's median error in D's size was 42%, with 6 too large, and PBEsol's was 23%.", "D_MHz": {"HSE06": -952, "DD-PBE0": -753, "r²SCAN": -827, "PBEsol": -571}, "axis_in_HSE06": "0.71 0.71 0.00"}, "agreement_between_methods": {"about": "Each is against HSE06. The overlap is 1 − Σ|s − s′|/Σ(|s| + |s′|) over all atoms, and is 1 where their spins are the same. The counts and the mean are over the shells above that have a principal value of 5 MHz or more in HSE06, and the mean is of the changes' sizes, in the principal value whose axis lies nearest to that of HSE06's largest.", "DD-PBE0": {"overlap_of_the_atoms'_spins": 0.94, "shells_with_the_same_sign_of_a": "8 of 8", "same_strongest_shell": true, "mean_change_in_the_largest_principal_value_percent": 11}, "r²SCAN": {"overlap_of_the_atoms'_spins": 0.94, "shells_with_the_same_sign_of_a": "8 of 8", "same_strongest_shell": true, "mean_change_in_the_largest_principal_value_percent": 7}, "PBEsol": {"overlap_of_the_atoms'_spins": 0.85, "shells_with_the_same_sign_of_a": "8 of 8", "same_strongest_shell": true, "mean_change_in_the_largest_principal_value_percent": 22}}, "host_crystal": {"space_group": "F-43m", "primitive_cell_Å": ["2.7260 -2.7260 0.0000", "-2.7260 0.0000 -2.7260", "2.7260 2.7260 0.0000"], "supercell_matrix": [[-3, -6, -3], [-3, 0, 3], [-3, 0, -3]], "nearest_image_Å": 16.4}, "run_times": ["a rough start in PBEsol or PBEsol+U, an HSE06 relaxation, and the couplings in HSE06 and then in the three other methods, and in PBEsol on a mesh, in VASP (215 atoms): 4,308 s on 32 vCPUs (Intel Xeon)."]}